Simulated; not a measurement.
{"formula": "EuTiO3", "space_group": "I4/mcm", "property": "altermagnetism and spin splitting", "method": {"name": "r²SCAN", "program": "dft", "known_error": "Its classing of a given order agreed with a second analysis for all 137 antiferromagnets in our tests, so it is as sure as the calculated order and structure."}, "notes": ["These values belong to the calculated collinear order, which may well not be the real one, and another order would have others.", "The remaining notes are on the crystal's structure and ground state.", "r²SCAN can make the volume of a compound of divalent Eu 5% too small.", "r²SCAN can choose the wrong magnetic order in a metal."], "caution": "The crystal's structure or ground state is in some doubt; see the notes after the results.", "values": {"is_altermagnet": false, "largest_spin_moment_within_a_sphere_μB": 6.59}, "structure": {"cell": {"a": 5.473, "c": 7.869}, "sites": [["Eu", "4b", 0, 0.5, 0.25], ["Ti", "4c", 0, 0, 0], ["O", "4a", 0, 0, 0.25], ["O", "8h", 0.2073, 0.7073, 0]], "relaxed_in": "r²SCAN", "starting_structure": "a calculated one from the Materials Project"}, "ground_state": {"method": "r²SCAN", "program": "dft", "energy_above_hull_meV_per_atom": 0, "magnetic_order": "antiferromagnetic"}, "notes_on_the_results": {"notes": ["In the calculated order, spins are opposed in all of the Eu–Eu pairs at 3.87 Å and in all at 3.93 Å. The real crystal's pattern can be another.", "It isn't an altermagnet, since an inversion takes one spin's atoms to the other's, which makes the two spins' bands the same at every k-point. None of the orders that were searched is one.", "The remaining notes are on the crystal's structure and ground state.", "r²SCAN puts europium's filled 4f states too high, which often closes a gap. In that functional the crystal's electrons nearly fill whole bands, so the real one may well be a semiconductor."]}}